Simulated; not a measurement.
{"formula": "Rh2AuIn4", "space_group": "R-3m", "property": "orbital make-up of the electronic states", "method": {"name": "r²SCAN, with Löwdin's projections of the states", "program": "our DFT code", "known_error": "In our tests on 61 crystals, our DFT code and VASP agreed within 0.05 eV on a centre and 1 point on a share nine times in ten, but another choice of orbitals often changes a share by 10 to 60% of itself, and typically moves a centre by 0.1 eV, or by 0.3 for an early metal's d and 0.7 for a metal's p."}, "notes": ["Our DFT code projects the states on free atoms' orbitals, made orthogonal by Löwdin's method, and our own script averages over energy, so counts and shares are approximate.", "A shell's centre is the mean energy of the middle 80% of its filled states, over all its element's atoms, and its marks are the means around their 10% and 90% points. Its count includes its share of the bonds, so a formally empty shell has one too.", "Energies are from the Fermi level, and states are counted down to −12 eV, or −17 for In 5s and In 5p. A shell may have gaps between its marks, so its centre is a mean and needn't be a level. Weight in a distant band can pull a mark far out, and the centre too.", "Densities of states are of both spins, and are converged to about 5%, except beside narrow peaks and in dips. Those at the Fermi level are averaged over about 0.1 eV, so beside a steep edge they take in its tail.", "The rest of the states lies in shells that aren't named, such as most elements' outer s, or in no orbital, as between the atoms. Most metals' empty p shells aren't projected on, so their neighbours' counts and shares take in part of that weight.", "These states are calculated without spin–orbit coupling, which would split Au 5d and In 5p."], "values": {"filled_shells": {"Rh 4d": {"electrons_per_atom": 8.5, "centre_eV": -2.09, "lower_mark_eV": -4.0, "upper_mark_eV": -1.0}, "Au 5d": {"electrons_per_atom": 9.6, "centre_eV": -4.69, "lower_mark_eV": -5.7, "upper_mark_eV": -3.3}, "In 5s": {"electrons_per_atom": 1.2, "centre_eV": -5.6, "lower_mark_eV": -8.1, "upper_mark_eV": -1.7}, "In 5p": {"electrons_per_atom": 1.8, "centre_eV": -3.3, "lower_mark_eV": -7.0, "upper_mark_eV": -0.5}}, "states_at_the_fermi_level_per_eV_per_atom": 0.41, "mean_states_per_eV_per_atom_in_ranges_from_the_fermi_level": {"−1.5 to 0 eV": 0.63, "−0.3 to 0 eV": 0.44, "0 to 0.3 eV": 0.47, "0 to 1.5 eV": 0.39}, "shares_at_the_fermi_level_percent": {"In 5p": 51, "Rh 4d": 31, "In 5s": 9, "Au 5d": 2, "the rest": 7}, "states_at_the_fermi_level_per_eV_per_atom_of_its_element": {"Rh 4d": 0.45, "Au 5d": 0.056, "In 5s": 0.066, "In 5p": 0.36}}, "structure": {"cell": {"a": 4.194, "c": 28.955}, "sites": [["Rh", "6c", 0, 0, 0.0967], ["Au", "3a", 0, 0, 0], ["In", "6c", 0, 0, 0.196], ["In", "6c", 0, 0, 0.3877]], "relaxed_in": "r²SCAN", "starting_structure": "a calculated one from the Alexandria database"}, "ground_state": {"method": "r²SCAN", "program": "our DFT code", "energy_above_hull_meV_per_atom": 110, "magnetic_order": "none"}, "notes_on_the_results": {"notes": ["Within 1.5 eV of the Fermi level the density of states, per eV and atom and averaged over about 0.1 eV, is highest (1.92) at the lower end of that range. Within 1.5 eV of the Fermi level it is lowest (0.30) at the upper end of that range."]}, "run_times": {"this_property": ["Our DFT code, r²SCAN single point with density of states (7 atoms, 10×10×10 k-mesh, 18×18×18 k-mesh for the density of states): 31 s on 16 vCPUs (Intel Xeon)."]}}